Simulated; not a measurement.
{"formula": "Rb2BaP4O12", "space_group": "I-4", "property": "band gap under pressure", "method": {"name": "r²SCAN, from cells of slightly less and more volume with the shape and atoms relaxed, at 0 K", "program": "dft", "known_error": "In our tests of r²SCAN on nine mostly stiff crystals without moments, the gap's dE/d ln V was on average 1.0 eV from the measured one and its dE/dP 7 meV per GPa, though a soft crystal's error per GPa can be many times that."}, "notes": ["The remaining notes are on the crystal's structure and ground state.", "The gap in r²SCAN is typically 20 to 30% too narrow, by our tests."], "structure": {"cell": {"a": 7.71, "c": 10.694}, "sites": [["Rb", "4e", 0, 0, 0.1735], ["Ba", "2c", 0, 0.5, 0.25], ["P", "8g", 0.1554, 0.2131, 0.5305], ["O", "8g", 0.0494, 0.8088, 0.5604], ["O", "8g", 0.1286, 0.6892, 0.0445], ["O", "8g", 0.189, 0.7578, 0.3463]], "relaxed_in": "r²SCAN", "starting_structure": "a guess, made by putting other elements into another crystal's structure, and relaxing or resizing it with learned potentials"}, "values": {"gap_slope_with_pressure_meV_per_GPa": 114, "gap_slope_with_log_volume_eV": -2.62, "least_direct_gap_slope_with_log_volume_eV": -2.27, "hydrostatic_bulk_modulus_GPa": 23.1}, "ground_state": {"method": "r²SCAN", "program": "dft", "energy_above_hull_meV_per_atom": 0, "band_gap_eV": 6.36, "magnetic_order": "none"}, "notes_on_the_results": {"notes": ["With 2% less and more volume (steps of 0.02 in ln V), and the shape and atoms relaxed, the pressure changes by +0.48 and −0.44 GPa, which is a bulk modulus of 23.1 GPa. Each 1% of volume changes a by 0.38% and c by 0.24%.", "The r²SCAN gap changes by +52 meV when squeezed and by −53 meV when stretched, so dE/d ln V is −2.62 eV and dE/dP is 113.6 meV per GPa.", "The least direct gap changes by +45 meV when squeezed and by −45 meV when stretched, so its dE/d ln V is −2.27 eV and its dE/dP is 98.3 meV per GPa."]}, "run_times": {"this_property": ["r²SCAN relaxation in a fixed cell, 5 runs (19 atoms, 5×5×5 k-mesh): from 15 s (2 steps) to 37 s (7 steps) on 16 vCPUs (Intel Xeon), summing to 2.0 min.", "r²SCAN single point with band energies, 3 runs (19 atoms, 3×3×3 k-mesh, bands at 16 k-points): 15 s each on 4 vCPUs (Intel Xeon), summing to 45 s.", "Together these used 35 vCPU-minutes."]}}